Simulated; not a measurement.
{"property": "core-level binding energies and their shifts (XPS)", "molecule": "Hdmamp", "molecule_name": "1-dimethylamino-2-methyl-2-propanol", "structure_from": "One conformer of a single free molecule, which r²SCAN+rVV10 in our DFT code relaxed from the learned potential OrbMol's. Some such vapours are largely dimers, and some of these compounds may never have been made.", "definition": "A binding energy is the energy that takes one electron out of that atom's core shell, with the other electrons relaxed and the nuclei held, as in the main line of an X-ray photoelectron spectrum (XPS). It counts from the vacuum level. A shift is this line less the other, so that a positive one is a higher binding energy. Its initial-state part is the change in the depth of the shell's Kohn–Sham level without a hole, and its final-state part is the rest, which is negative where the hole is better screened. Satellites, multiplets and vibrations are left out.", "method": "Plane-wave PAW DFT in VASP 6.6.1, in r²SCAN, HSE06, RPBE and PBEsol, all on that one structure, with a cutoff of 450 eV, real-space projectors, Gaussian smearing of 0.05 eV and a cube 17 Å wide, with the Coulomb kernel cut off. The PAW files are C, N_GW, O and H. Each energy is the difference of two self-consistent total energies, with and without the hole (ΔSCF). The hole is spherical and has no spin, and the rest of the core is frozen. The runs have no spin. The electron leaves the molecule. With a hole the bands' fillings are held, with few or no empty bands, so VASP's warnings of too few bands and of their order are expected. The energy is minimised until a step gains under 3 meV, or for at most 40 steps (twice, if those still gain over 30), in PBEsol from the ground state's orbitals, and then in each other functional from the last one's. That aims at the state which grows out of the ground state, though where the hole pulls an empty level down, electrons can drift into it. Charges are Bader's, from critic2, and count the hole's own. They're only a rough guide to a shift, since a hole makes its atom's basin swell, and the border between two atoms of one element moves easily.", "scale": "The calculation gives only differences, so each functional is made to match one measured line of each element, which no shift depends on: C 1s at 290.84 eV in CH4 gas (as given by Wang and Chong, 2025); N 1s at 405.52 eV in NH3 gas (as given by Jana and Herbert, 2023); O 1s at 539.9 eV in H2O gas (as given by Ozaki et al., 2016).", "known_errors": "Our lab check was on free molecules. r²SCAN missed 90 measured shifts between two gases or two atoms of one by 0.14 eV on average, or 7% of their mean size (HSE06 by 0.16 eV, RPBE by 0.21 eV and PBEsol by 0.17 eV), and by 0.8 at most, and had the right sign in 86 of the 86 of 0.2 eV or more. That met our own marks. On the molecules by which we chose the PAW files, r²SCAN's shifts differed on average from those of all-electron PySCF, whose whole core relaxes, by 0.05 eV for C (1%; 10 molecules; 0.03 eV in the final-state part alone), 0.04 eV for N (1%; 8 molecules; 0.02 eV in the final-state part alone) and 0.03 eV for O (2%; 8 molecules; 0.05 eV in the final-state part alone). A line also depends on its structure: bonds 0.02 Å shorter moved one molecule's Hf 4f by 0.22 eV.", "lines": [{"line": "C 1s", "atom": "C1", "which_is": "C bonded to 3 H and N", "atoms_like_it_with_itself": 2, "bond_lengths_ang": {"H": [1.09, 1.09, 1.1], "N": [1.45]}, "binding_energy_eV": {"r²SCAN": 291.37, "HSE06": 291.39, "RPBE": 291.3, "PBEsol": 291.38}, "shifts": [{"from": "free CH4's C bonded to 4 H", "eV": {"r²SCAN": 0.53, "HSE06": 0.55, "RPBE": 0.46, "PBEsol": 0.54}, "initial-state_part_in_r²SCAN_eV": 1.17, "final-state_part_in_r²SCAN_eV": -0.64}], "in_r²SCAN": {"bader_charge_without_and_with_the_hole_e": [0.46, -0.72]}}, {"line": "N 1s", "atom": "N2", "which_is": "N bonded to 3 C", "atoms_like_it_with_itself": 1, "bond_lengths_ang": {"C": [1.45, 1.45, 1.47]}, "binding_energy_eV": {"r²SCAN": 404.79, "HSE06": 404.84, "RPBE": 404.75, "PBEsol": 404.97}, "shifts": [{"from": "free NH3's N bonded to 3 H", "eV": {"r²SCAN": -0.73, "HSE06": -0.68, "RPBE": -0.77, "PBEsol": -0.55}, "initial-state_part_in_r²SCAN_eV": 0.78, "final-state_part_in_r²SCAN_eV": -1.51}], "in_r²SCAN": {"bader_charge_without_and_with_the_hole_e": [-1.13, -1.14]}}, {"line": "C 1s", "atom": "C3", "which_is": "C bonded to 2 H, N and C", "atoms_like_it_with_itself": 1, "bond_lengths_ang": {"H": [1.09, 1.1], "N": [1.47], "C": [1.54]}, "binding_energy_eV": {"r²SCAN": 291.03, "HSE06": 291.09, "RPBE": 290.98, "PBEsol": 291.09}, "shifts": [{"from": "free CH4's C bonded to 4 H", "eV": {"r²SCAN": 0.19, "HSE06": 0.25, "RPBE": 0.14, "PBEsol": 0.25}, "initial-state_part_in_r²SCAN_eV": 1.19, "final-state_part_in_r²SCAN_eV": -1.0}], "in_r²SCAN": {"bader_charge_without_and_with_the_hole_e": [0.33, -0.74]}}, {"line": "C 1s", "atom": "C4", "which_is": "C bonded to O and 3 C", "atoms_like_it_with_itself": 1, "bond_lengths_ang": {"O": [1.43], "C": [1.52, 1.53, 1.54]}, "binding_energy_eV": {"r²SCAN": 291.79, "HSE06": 291.87, "RPBE": 291.71, "PBEsol": 291.89}, "shifts": [{"from": "free CH4's C bonded to 4 H", "eV": {"r²SCAN": 0.95, "HSE06": 1.03, "RPBE": 0.87, "PBEsol": 1.05}, "initial-state_part_in_r²SCAN_eV": 2.01, "final-state_part_in_r²SCAN_eV": -1.06}], "in_r²SCAN": {"bader_charge_without_and_with_the_hole_e": [0.57, -0.56]}}, {"line": "C 1s", "atom": "C5", "which_is": "C bonded to 3 H and C", "atoms_like_it_with_itself": 2, "bond_lengths_ang": {"H": [1.09, 1.09, 1.09], "C": [1.52]}, "binding_energy_eV": {"r²SCAN": 290.31, "HSE06": 290.32, "RPBE": 290.27, "PBEsol": 290.34}, "shifts": [{"from": "free CH4's C bonded to 4 H", "eV": {"r²SCAN": -0.53, "HSE06": -0.52, "RPBE": -0.57, "PBEsol": -0.5}, "initial-state_part_in_r²SCAN_eV": 0.14, "final-state_part_in_r²SCAN_eV": -0.67}], "in_r²SCAN": {"bader_charge_without_and_with_the_hole_e": [-0.04, -1.11]}}, {"line": "O 1s", "atom": "O6", "which_is": "O bonded to H and C", "atoms_like_it_with_itself": 1, "bond_lengths_ang": {"H": [0.97], "C": [1.43]}, "binding_energy_eV": {"r²SCAN": 537.72, "HSE06": 537.72, "RPBE": 537.65, "PBEsol": 537.76}, "shifts": [{"from": "free H2O's O bonded to 2 H", "eV": {"r²SCAN": -2.18, "HSE06": -2.18, "RPBE": -2.25, "PBEsol": -2.14}, "initial-state_part_in_r²SCAN_eV": -0.63, "final-state_part_in_r²SCAN_eV": -1.55}], "in_r²SCAN": {"bader_charge_without_and_with_the_hole_e": [-1.17, -0.77]}}], "agreement_of_the_functionals": {"shifts_whose_sign_they_agree_on": 6, "shifts_whose_sign_they_disagree_on": 0, "their_mean_span": "0.13 eV, or 15% of the shifts' mean size"}, "structure": {"about": "In Å. The atoms with lines are numbered.", "atoms": ["C1 0.00 0.00 0.00", "N2 -1.18 -0.83 -0.18", "C3 -2.23 -0.15 -0.95", "C4 -3.58 -0.21 -0.22", "C5 -4.57 0.72 -0.89", "O6 -3.37 0.30 1.10", "C -0.81 -2.12 -0.75", "C -4.13 -1.62 -0.13", "H -1.70 -2.74 -0.89", "H -0.13 -2.64 -0.07", "H -0.31 -2.01 -1.73", "H -0.28 0.94 0.48", "H 0.51 0.23 -0.95", "H 0.71 -0.52 0.65", "H -1.97 0.90 -1.06", "H -2.32 -0.58 -1.96", "H -4.29 -2.06 -1.13", "H -3.45 -2.27 0.42", "H -5.09 -1.61 0.40", "H -5.51 0.72 -0.35", "H -4.19 1.74 -0.91", "H -4.77 0.41 -1.92", "H -2.59 -0.18 1.41"]}, "run_times": ["the ground state of a molecule in VASP, in PBEsol and then RPBE and then r²SCAN and then HSE06 (23 atoms): 255 s on 16 vCPUs (AMD EPYC).", "a core hole of a molecule in VASP, in PBEsol and then RPBE and then r²SCAN and then HSE06, 6 runs (23 atoms): 160 to 266 s each on 16 vCPUs (AMD EPYC, Intel Xeon)."]}